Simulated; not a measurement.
{"material": "PdCoO₂ on Si(110)", "family": "metallic compounds on silicon and germanium", "design": {"semiconductor": "Si", "face": "(110)", "contact": "PdCoO2"}, "name": "PdCoO₂ on Si(110)", "semiconductor": "Si", "semiconductor_face": "(110)", "contact": "PdCoO2", "contact_structure": "delafossite", "contact_space_group": "R-3m", "spin": "none, so any magnetic order is left out", "terminating_element": null, "segregated_element": null, "method": "Periodic cells of alternating semiconductor and contact, each with two interfaces and its own orientation of the contact, which takes the strain. The learned potential PET-MAD chose each cell's endings and arrangement. Our DFT code then relaxed all but the semiconductor's middle in r²SCAN (PAW, 480 eV). A barrier joins r²SCAN's Fermi level to the bulk's HSE06 band edges through the electrostatic potential in that middle, with spin–orbit coupling in the valence edge. It and the interface energy are means of the cell's two interfaces. The interface energy is against the bulk semiconductor and the strained contact, whose strain energy is the learned potential's, at the chemical potentials given, which are in the middle of any range that is left free, and against the pure element for any added atoms. That with no reservoir has each cell at the potentials that favour it least, of those that the two crystals allow. A relaxation has settled once its forces are under 0.12 eV/Å and the next step promises under 0.03 eV, or once they are under 0.35 eV/Å and two steps have gained under 0.03 eV.", "check_against_measurements": {"summary": "This method failed its comparison with measurements on such contacts. Against published barriers of 12 compound contacts on Si and Ge, half of them sputtered nitrides and most with one reading, it was 0.30 eV off (root mean square). The difference between two contacts was 0.36 eV off, which is worse than the 0.26 eV of predicting none, and had the right sign in only 7 of 18 pairs that differ by 0.2 eV or more. Three of the nitrides, including the worst miss, had an amorphous layer at the interface, which the calculation lacks, but it fails without them too. SiGe and interface energies are unchecked. So these values are this method's, and aren't known to be a real contact's.", "properties": {}}, "notes": ["every interface is clean and at 0 K; the search lets the outer 3 to 4 Å of each crystal mix, which for a reactive metal can take up most or all of the contact, as that may be only 11 Å thick", "the search is short and can miss the lowest arrangement, and the barriers have no image lowering or band bending", "the k-mesh is shifted to leave out the zone's centre, so states at a band's very edge aren't sampled; a negative barrier means that the Fermi level lies in the band, and its size is rough", "VASP supplied the band edges' small steps from the k-mesh to the true extrema, and the spin–orbit shift"], "caution": "Some of these results are doubtful; see the notes after them.", "electron_barrier_eV": -0.05, "hole_barrier_eV": 1.16, "hse06_band_gap_eV": 1.12, "interface_energy_J_per_m2": -5.24, "interface_energy_with_no_reservoir_J_per_m2": -3.18, "values_are": "means over the cells", "cells_without_a_result": 0, "barrier_standard_error_eV": 0.14, "barrier_standard_error_is": "from the 0.14 eV by which such a contact's cells usually scatter", "chemical_potentials_against_the_elements_eV": {"Si": 0.0, "Pd": -1.44, "Co": -1.44, "O": -0.72}, "cells": [{"contact_face": "(0001)", "contact_strains_percent": [4.8, -3.7], "area_angstrom2": 83.7, "formula": "Co24O75Pd36Si112", "electron_barrier_eV": -0.05, "hole_barrier_eV": 1.16, "interface_energy_J_per_m2": -5.24, "k_mesh": [6, 2, 1], "largest_force_eV_per_angstrom": 0.052, "relaxation_settled": true, "thickest_mixed_layer_angstrom": 4.3, "contact_atoms": 135, "contact_atoms_over_3.6_angstrom_from_the_semiconductors": 80, "structure_from_the_learned_potential": {"lattice_angstrom": [[0.0, 5.44, 0.0], [-15.386, 0.0, 0.0], [0.563, 1.414, 43.493]], "species": ["Pd", "Pd", "Pd", "Pd", "Pd", "Pd", "Pd", "Pd", "Pd", "Pd", "Pd", "Pd", "Si", "O", "O", "Si", "O", "Si", "O", "O", "O", "O", "O", "O", "O", "Si", "Si", "Si", "Si", "Si", "O", "O", "O", "Si", "Si", "Si", "Si", "Si", "Si", "Si", "Si", "Si", "Si", "Si", "Si", "Si", "Si", "Si", "Si", "Si", "Si", "Si", "Si", "Si", "Si", "Si", "Si", "Si", "Si", "Si", "Si", "Si", "Si", "Si", "Si", "Si", "Si", "Si", "Si", "Si", "Si", "Si", "Si", "Si", "Si", "Si", "Si", "Si", "Si", "Si", "Si", "Si", "Si", "Si", "Si", "Si", "Si", "Si", "Si", "Si", "Si", "Si", "Si", "Si", "Si", "Si", "Si", "Si", "Si", "Si", "Si", "Si", "Si", "Si", "Si", "Si", "Si", "Si", "Si", "Si", "Si", "Si", "Si", "Si", "Si", "Si", "Si", "Si", "Si", "Si", "Si", "Si", "Si", "O", "Si", "Si", "Si", "Si", "Si", "Si", "O", "O", "O", "Si", "O", "Si", "Si", "Si", "Si", "O", "O", "O", "O", "O", "O", "O", "O", "O", "Si", "Si", "Si", "Pd", "Pd", "Pd", "Pd", "Pd", "Pd", "Pd", "Pd", "Pd", "Pd", "Pd", "Pd", "O", "O", "O", "O", "O", "O", "O", "O", "O", "O", "O", "O", "Co", "Co", "Co", "Co", "Co", "Co", "Co", "Co", "Co", "Co", "Co", "Co", "O", "O", "O", "O", "O", "O", "O", "O", "O", "O", "O", "O", "Pd", "Pd", "Pd", "Pd", "Pd", "Pd", "Pd", "Pd", "Pd", "Pd", "Pd", "Pd", "O", "O", "O", "O", "O", "O", "O", "O", "O", "O", "O", "O", "Co", "Co", "Co", "Co", "Co", "Co", "Co", "Co", "Co", "Co", "Co", "Co", "O", "O", "O", "O", "O", "O", "O", "O", "O", "O", "O", "O"], "cartesian_positions_angstrom": [[-13.917, 2.442, -14.836], [-5.623, 0.573, -14.787], [-5.611, 3.261, -14.779], [-3.095, 1.892, -14.704], [-0.577, 0.634, -14.68], [-8.001, 1.919, -14.714], [-0.861, 3.439, -14.638], [-8.045, 4.614, -14.711], [-10.416, 0.504, -14.653], [-10.579, 3.258, -14.635], [-3.308, 4.644, -14.63], [-13.203, 5.076, -14.548], [-12.175, 1.633, -13.831], [-3.018, 1.766, -12.664], [-5.467, 0.502, -12.63], [-4.356, 4.629, -12.622], [-5.43, 3.29, -12.598], [-8.704, 4.623, -12.586], [-0.565, 0.616, -12.482], [-9.743, 0.518, -12.43], [-9.746, 3.302, -12.42], [-0.937, 3.369, -12.279], [-7.595, 1.921, -12.289], [-12.165, 2.108, -12.253], [-13.908, 4.158, -12.114], [-1.628, 1.886, -11.92], [-5.981, 1.906, -11.898], [-0.044, 4.647, -11.716], [-9.172, 1.923, -11.744], [-12.875, 3.171, -11.251], [-7.874, 4.592, -11.14], [-3.729, 4.592, -11.105], [-11.786, 4.23, -10.663], [-3.809, 5.451, -9.68], [-1.896, 1.387, -9.634], [-5.776, 1.308, -9.658], [-7.724, 5.363, -9.658], [-13.469, 1.539, -9.581], [-15.37, 0.067, -9.544], [-11.627, 5.45, -9.54], [-9.617, 1.315, -9.556], [-5.752, 2.699, -7.747], [-3.842, 4.087, -7.746], [-1.907, 2.769, -7.73], [-9.64, 2.737, -7.689], [-7.682, 4.028, -7.73], [-15.35, 4.1, -7.666], [-11.549, 4.128, -7.601], [-13.448, 2.743, -7.593], [-13.465, 1.348, -5.728], [-9.6, 1.364, -5.771], [-5.761, 1.355, -5.795], [-1.93, 1.379, -5.799], [-11.527, 0.032, -5.712], [-7.682, -0.016, -5.802], [-3.844, -0.007, -5.795], [-0.013, 0.017, -5.752], [-11.539, 4.08, -3.846], [-7.693, 4.08, -3.846], [-3.846, 4.08, -3.846], [0.0, 4.08, -3.846], [-9.616, 2.72, -3.846], [-5.77, 2.72, -3.846], [-1.923, 2.72, -3.846], [-13.462, 2.72, -3.846], [-9.616, 1.36, -1.923], [-5.77, 1.36, -1.923], [-1.923, 1.36, -1.923], [-13.462, 1.36, -1.923], [-7.693, 0.0, -1.923], [-3.846, 0.0, -1.923], [0.0, 0.0, -1.923], [-11.539, 0.0, -1.923], [-7.693, 4.08, 0.0], [-3.846, 4.08, 0.0], [0.0, 4.08, 0.0], [-11.539, 4.08, 0.0], [-5.77, 2.72, 0.0], [-1.923, 2.72, 0.0], [-13.462, 2.72, 0.0], [-9.616, 2.72, 0.0], [-5.77, 1.36, 1.923], [-1.923, 1.36, 1.923], [-13.462, 1.36, 1.923], [-9.616, 1.36, 1.923], [-3.846, 0.0, 1.923], [0.0, 0.0, 1.923], [-11.539, 0.0, 1.923], [-7.693, 0.0, 1.923], [-3.846, 4.08, 3.846], [0.0, 4.08, 3.846], [-11.539, 4.08, 3.846], [-7.693, 4.08, 3.846], [-1.923, 2.72, 3.846], [-13.462, 2.72, 3.846], [-9.616, 2.72, 3.846], [-5.77, 2.72, 3.846], [-1.946, 1.386, 5.787], [-13.472, 1.323, 5.727], [-9.598, 1.351, 5.775], [-5.769, 1.372, 5.808], [-0.028, 0.021, 5.72], [-11.524, -0.008, 5.758], [-7.686, -0.024, 5.802], [-3.857, 0.009, 5.792], [-11.563, 3.981, 7.609], [-0.012, 4.108, 7.611], [-13.494, 2.708, 7.6], [-1.946, 2.786, 7.704], [-7.678, 4.046, 7.748], [-5.74, 2.741, 7.757], [-9.617, 2.644, 7.751], [-3.849, 4.157, 7.774], [-0.01, 0.13, 9.431], [-9.713, 1.019, 9.517], [-11.682, 5.251, 9.54], [-13.447, 1.407, 9.536], [-7.608, 5.408, 9.675], [-1.908, 1.495, 9.668], [-3.817, 0.124, 9.718], [-5.744, 1.439, 9.733], [-15.344, 4.308, 11.335], [-11.544, 3.878, 11.458], [-8.472, 2.848, 11.448], [-9.971, 2.171, 11.467], [-13.63, 2.718, 11.514], [-1.822, 2.964, 11.56], [-7.435, 4.07, 11.622], [-3.734, 4.254, 11.681], [-5.495, 2.748, 11.718], [-14.099, 1.629, 12.686], [-10.821, 4.725, 12.724], [-8.049, 4.909, 12.908], [-15.003, 0.34, 13.096], [-3.79, 4.912, 13.231], [-9.475, 4.683, 13.655], [-10.277, 1.899, 13.8], [-1.736, 2.305, 13.802], [-4.919, 2.129, 13.934], [-0.932, 0.888, 13.948], [-14.227, 4.817, 14.156], [-11.844, 1.959, 14.251], [-3.292, 2.124, 14.367], [-9.491, 3.244, 14.44], [-9.611, 0.583, 14.593], [-5.513, 0.764, 14.65], [-5.498, 3.495, 14.695], [-0.974, 3.411, 14.754], [-4.45, 4.859, 14.766], [-14.96, 4.191, 15.495], [-12.359, 1.739, 15.804], [-0.744, 0.53, 16.766], [-3.536, 4.779, 16.827], [-11.031, 3.383, 16.89], [-13.355, 5.416, 16.902], [-3.468, 2.0, 16.875], [-10.683, 0.62, 16.943], [-8.371, 4.722, 16.941], [-8.399, 2.059, 16.938], [-13.967, 2.712, 16.957], [-5.96, 0.706, 16.903], [-5.928, 3.398, 16.91], [-1.182, 3.295, 16.998], [-6.013, 3.378, 18.929], [-6.013, 0.654, 18.929], [-8.571, 4.735, 18.991], [-11.146, 3.38, 19.018], [-8.568, 2.018, 18.984], [-11.128, 0.657, 19.006], [-13.702, 4.744, 19.012], [-0.901, 3.37, 18.988], [-13.71, 2.04, 19.018], [-0.861, 0.653, 18.968], [-3.417, 4.731, 18.949], [-3.435, 2.007, 18.932], [-5.114, 2.012, 19.871], [-5.107, 4.734, 19.876], [-7.681, 3.376, 19.909], [-10.253, 2.019, 19.938], [-7.679, 0.655, 19.906], [-10.253, 4.736, 19.945], [-12.822, 3.385, 19.961], [-15.382, 2.011, 19.938], [-12.821, 0.664, 19.949], [-15.379, 4.741, 19.927], [-2.563, 3.371, 19.913], [-2.546, 0.649, 19.894], [-4.232, 0.654, 20.831], [-4.24, 3.372, 20.837], [-6.772, 2.015, 20.842], [-9.339, 0.66, 20.881], [-6.776, 4.735, 20.844], [-9.344, 3.375, 20.883], [-11.914, 2.02, 20.901], [-14.494, 0.658, 20.894], [-11.919, 4.746, 20.902], [-14.502, 3.38, 20.9], [-1.678, 2.007, 20.87], [-1.682, 4.735, 20.869], [-6.802, 4.728, 22.836], [-6.795, 2.01, 22.835], [-9.36, 0.65, 22.871], [-11.932, 4.742, 22.888], [-9.366, 3.37, 22.874], [-11.928, 2.018, 22.888], [-14.504, 0.662, 22.887], [-1.683, 4.737, 22.865], [-14.514, 3.384, 22.89], [-1.68, 2.017, 22.865], [-4.232, 0.651, 22.831], [-4.247, 3.371, 22.837], [-6.821, 4.721, 24.826], [-6.815, 2.009, 24.823], [-9.382, 0.643, 24.864], [-11.946, 4.742, 24.882], [-9.386, 3.366, 24.869], [-11.944, 2.014, 24.882], [-14.52, 0.67, 24.885], [-1.687, 4.741, 24.866], [-14.528, 3.389, 24.888], [-1.684, 2.03, 24.866], [-4.234, 0.652, 24.825], [-4.252, 3.373, 24.834], [-5.927, 3.365, 25.78], [-5.926, 0.644, 25.762], [-8.486, 4.725, 25.806], [-11.049, 3.374, 25.834], [-8.483, 2.002, 25.797], [-11.056, 0.654, 25.842], [-13.619, 4.756, 25.826], [-0.811, 3.387, 25.843], [-13.618, 2.024, 25.832], [-0.813, 0.668, 25.829], [-3.359, 4.736, 25.797], [-3.359, 2.012, 25.794], [-5.045, 2.001, 26.718], [-5.045, 4.727, 26.721], [-7.584, 3.361, 26.741], [-10.14, 2.002, 26.773], [-7.565, 0.642, 26.7], [-10.163, 4.727, 26.785], [-12.727, 3.392, 26.723], [-15.314, 2.029, 26.803], [-12.724, 0.68, 26.786], [-15.344, 4.758, 26.814], [-2.501, 3.373, 26.776], [-2.478, 0.656, 26.744]]}, "structure_relaxed_in_r2scan": {"lattice_angstrom": [[0.0, 5.44, 0.0], [-15.386, 0.0, 0.0], [0.518, 1.461, 43.541]], "species": ["Pd", "Pd", "Pd", "Pd", "Pd", "Pd", "Pd", "Pd", "Pd", "Pd", "Pd", "Pd", "Si", "O", "O", "Si", "O", "Si", "O", "O", "O", "O", "O", "O", "O", "Si", "Si", "Si", "Si", "Si", "O", "O", "O", "Si", "Si", "Si", "Si", "Si", "Si", "Si", "Si", "Si", "Si", "Si", "Si", "Si", "Si", "Si", "Si", "Si", "Si", "Si", "Si", "Si", "Si", "Si", "Si", "Si", "Si", "Si", "Si", "Si", "Si", "Si", "Si", "Si", "Si", "Si", "Si", "Si", "Si", "Si", "Si", "Si", "Si", "Si", "Si", "Si", "Si", "Si", "Si", "Si", "Si", "Si", "Si", "Si", "Si", "Si", "Si", "Si", "Si", "Si", "Si", "Si", "Si", "Si", "Si", "Si", "Si", "Si", "Si", "Si", "Si", "Si", "Si", "Si", "Si", "Si", "Si", "Si", "Si", "Si", "Si", "Si", "Si", "Si", "Si", "Si", "Si", "Si", "Si", "Si", "Si", "O", "Si", "Si", "Si", "Si", "Si", "Si", "O", "O", "O", "Si", "O", "Si", "Si", "Si", "Si", "O", "O", "O", "O", "O", "O", "O", "O", "O", "Si", "Si", "Si", "Pd", "Pd", "Pd", "Pd", "Pd", "Pd", "Pd", "Pd", "Pd", "Pd", "Pd", "Pd", "O", "O", "O", "O", "O", "O", "O", "O", "O", "O", "O", "O", "Co", "Co", "Co", "Co", "Co", "Co", "Co", "Co", "Co", "Co", "Co", "Co", "O", "O", "O", "O", "O", "O", "O", "O", "O", "O", "O", "O", "Pd", "Pd", "Pd", "Pd", "Pd", "Pd", "Pd", "Pd", "Pd", "Pd", "Pd", "Pd", "O", "O", "O", "O", "O", "O", "O", "O", "O", "O", "O", "O", "Co", "Co", "Co", "Co", "Co", "Co", "Co", "Co", "Co", "Co", "Co", "Co", "O", "O", "O", "O", "O", "O", "O", "O", "O", "O", "O", "O"], "cartesian_positions_angstrom": [[-13.885, 2.55, -14.932], [-5.616, 0.545, -14.79], [-5.597, 3.23, -14.782], [-3.08, 1.855, -14.702], [-0.533, 0.622, -14.668], [-7.993, 1.904, -14.725], [-0.873, 3.419, -14.601], [-8.037, 4.599, -14.718], [-10.382, 0.505, -14.656], [-10.563, 3.253, -14.636], [-3.304, 4.62, -14.642], [-13.176, 5.198, -14.569], [-12.194, 1.692, -13.865], [-3.02, 1.754, -12.653], [-5.467, 0.487, -12.636], [-4.349, 4.611, -12.631], [-5.431, 3.27, -12.605], [-8.704, 4.608, -12.591], [-0.55, 0.627, -12.461], [-9.763, 0.5, -12.433], [-9.764, 3.3, -12.399], [-0.953, 3.376, -12.244], [-7.61, 1.908, -12.283], [-12.175, 2.102, -12.259], [-13.921, 4.146, -12.035], [-1.626, 1.881, -11.922], [-5.993, 1.888, -11.919], [-0.053, 4.651, -11.702], [-9.194, 1.906, -11.769], [-12.871, 3.15, -11.245], [-7.887, 4.579, -11.124], [-3.764, 4.564, -11.086], [-11.775, 4.191, -10.631], [-3.82, 5.452, -9.691], [-1.907, 1.383, -9.63], [-5.785, 1.304, -9.665], [-7.732, 5.367, -9.663], [-13.475, 1.508, -9.584], [-15.388, 0.058, -9.524], [-11.632, 5.43, -9.535], [-9.635, 1.302, -9.57], [-5.762, 2.696, -7.749], [-3.856, 4.094, -7.755], [-1.923, 2.766, -7.731], [-9.643, 2.73, -7.696], [-7.689, 4.03, -7.735], [-15.356, 4.086, -7.657], [-11.55, 4.122, -7.596], [-13.445, 2.731, -7.6], [-13.47, 1.346, -5.728], [-9.601, 1.366, -5.774], [-5.766, 1.357, -5.797], [-1.936, 1.38, -5.801], [-11.527, 0.031, -5.71], [-7.686, -0.015, -5.806], [-3.849, -0.007, -5.798], [-0.017, 0.013, -5.754], [-11.539, 4.08, -3.846], [-7.693, 4.08, -3.846], [-3.846, 4.08, -3.846], [0.0, 4.08, -3.846], [-9.616, 2.72, -3.846], [-5.77, 2.72, -3.846], [-1.923, 2.72, -3.846], [-13.462, 2.72, -3.846], [-9.616, 1.36, -1.923], [-5.77, 1.36, -1.923], [-1.923, 1.36, -1.923], [-13.462, 1.36, -1.923], [-7.693, 0.0, -1.923], [-3.846, 0.0, -1.923], [0.0, 0.0, -1.923], [-11.539, 0.0, -1.923], [-7.693, 4.08, 0.0], [-3.846, 4.08, 0.0], [0.0, 4.08, 0.0], [-11.539, 4.08, 0.0], [-5.77, 2.72, 0.0], [-1.923, 2.72, 0.0], [-13.462, 2.72, 0.0], [-9.616, 2.72, 0.0], [-5.77, 1.36, 1.923], [-1.923, 1.36, 1.923], [-13.462, 1.36, 1.923], [-9.616, 1.36, 1.923], [-3.846, 0.0, 1.923], [0.0, 0.0, 1.923], [-11.539, 0.0, 1.923], [-7.693, 0.0, 1.923], [-3.846, 4.08, 3.846], [0.0, 4.08, 3.846], [-11.539, 4.08, 3.846], [-7.693, 4.08, 3.846], [-1.923, 2.72, 3.846], [-13.462, 2.72, 3.846], [-9.616, 2.72, 3.846], [-5.77, 2.72, 3.846], [-1.945, 1.391, 5.792], [-13.472, 1.321, 5.723], [-9.591, 1.356, 5.775], [-5.762, 1.37, 5.807], [-0.029, 0.022, 5.714], [-11.516, -0.001, 5.753], [-7.683, -0.023, 5.797], [-3.85, 0.008, 5.792], [-11.554, 3.981, 7.592], [-0.006, 4.114, 7.604], [-13.486, 2.715, 7.584], [-1.936, 2.785, 7.715], [-7.667, 4.044, 7.734], [-5.727, 2.742, 7.753], [-9.609, 2.645, 7.751], [-3.837, 4.157, 7.776], [0.012, 0.142, 9.417], [-9.711, 1.02, 9.508], [-11.683, 5.25, 9.517], [-13.421, 1.417, 9.514], [-7.6, 5.405, 9.652], [-1.897, 1.501, 9.684], [-3.806, 0.122, 9.723], [-5.734, 1.439, 9.727], [-15.302, 4.292, 11.294], [-11.52, 3.873, 11.436], [-8.408, 2.774, 11.451], [-9.946, 2.189, 11.454], [-13.593, 2.715, 11.493], [-1.798, 2.998, 11.556], [-7.422, 4.048, 11.578], [-3.722, 4.257, 11.686], [-5.474, 2.75, 11.718], [-14.068, 1.619, 12.64], [-10.826, 4.794, 12.662], [-8.057, 4.94, 12.804], [-14.978, 0.324, 13.042], [-3.8, 4.938, 13.211], [-9.47, 4.739, 13.582], [-10.262, 1.948, 13.784], [-1.707, 2.3, 13.794], [-4.906, 2.135, 13.953], [-0.966, 0.852, 13.769], [-14.22, 4.794, 14.093], [-11.821, 1.978, 14.224], [-3.276, 2.122, 14.327], [-9.47, 3.297, 14.343], [-9.563, 0.634, 14.51], [-5.492, 0.766, 14.661], [-5.477, 3.503, 14.7], [-0.92, 3.327, 14.795], [-4.415, 4.864, 14.777], [-14.906, 4.264, 15.506], [-12.324, 1.756, 15.798], [-0.664, 0.419, 16.776], [-3.504, 4.768, 16.836], [-11.032, 3.41, 16.879], [-13.339, 5.506, 16.957], [-3.425, 1.987, 16.879], [-10.65, 0.641, 16.925], [-8.346, 4.721, 16.937], [-8.358, 2.056, 16.95], [-13.897, 2.813, 16.978], [-5.916, 0.711, 16.901], [-5.879, 3.395, 16.908], [-1.14, 3.22, 16.99], [-6.017, 3.376, 18.91], [-6.022, 0.657, 18.913], [-8.596, 4.737, 18.979], [-11.161, 3.378, 19.022], [-8.593, 2.018, 18.981], [-11.155, 0.658, 19.012], [-13.724, 4.738, 19.021], [-0.912, 3.363, 18.985], [-13.726, 2.032, 19.029], [-0.886, 0.66, 18.998], [-3.421, 4.732, 18.948], [-3.44, 2.005, 18.939], [-5.124, 2.012, 19.884], [-5.118, 4.735, 19.883], [-7.698, 3.378, 19.913], [-10.272, 2.02, 19.955], [-7.697, 0.656, 19.914], [-10.271, 4.736, 19.954], [-12.839, 3.382, 19.985], [-15.396, 2.006, 19.967], [-12.839, 0.661, 19.974], [-15.395, 4.742, 19.957], [-2.573, 3.374, 19.929], [-2.556, 0.65, 19.928], [-4.26, 0.654, 20.856], [-4.256, 3.373, 20.857], [-6.79, 2.017, 20.851], [-9.354, 0.658, 20.895], [-6.791, 4.736, 20.85], [-9.357, 3.378, 20.897], [-11.933, 2.019, 20.922], [-14.518, 0.653, 20.928], [-11.934, 4.746, 20.919], [-14.516, 3.38, 20.928], [-1.698, 2.013, 20.904], [-1.697, 4.731, 20.904], [-6.808, 4.731, 22.85], [-6.807, 2.014, 22.85], [-9.371, 0.653, 22.886], [-11.944, 4.742, 22.901], [-9.372, 3.373, 22.889], [-11.944, 2.017, 22.904], [-14.527, 0.659, 22.918], [-1.697, 4.736, 22.9], [-14.532, 3.381, 22.918], [-1.697, 2.018, 22.899], [-4.254, 0.653, 22.859], [-4.256, 3.374, 22.863], [-6.829, 4.725, 24.845], [-6.826, 2.014, 24.844], [-9.394, 0.648, 24.881], [-11.955, 4.742, 24.888], [-9.392, 3.369, 24.886], [-11.956, 2.01, 24.892], [-14.539, 0.664, 24.918], [-1.695, 4.738, 24.906], [-14.545, 3.383, 24.917], [-1.692, 2.026, 24.904], [-4.243, 0.653, 24.858], [-4.258, 3.374, 24.865], [-5.944, 3.37, 25.807], [-5.945, 0.649, 25.793], [-8.501, 4.731, 25.826], [-11.062, 3.374, 25.844], [-8.499, 2.005, 25.823], [-11.072, 0.652, 25.855], [-13.626, 4.749, 25.837], [-0.82, 3.384, 25.884], [-13.628, 2.015, 25.852], [-0.823, 0.664, 25.875], [-3.369, 4.738, 25.837], [-3.368, 2.013, 25.834], [-5.067, 2.006, 26.766], [-5.067, 4.731, 26.77], [-7.605, 3.368, 26.779], [-10.167, 2.008, 26.815], [-7.584, 0.646, 26.744], [-10.187, 4.728, 26.819], [-12.722, 3.384, 26.737], [-15.315, 2.027, 26.857], [-12.734, 0.664, 26.805], [-15.344, 4.754, 26.877], [-2.515, 3.374, 26.828], [-2.494, 0.657, 26.803]]}}], "notes_on_the_results": {"notes": ["at electron barriers under 0.11 eV the Fermi level is inside r²SCAN's own conduction band, whose electrons may hold the barrier up", "in its cell the two crystals have mixed, so the interface isn't abrupt: the barrier there is that of the mixed layer found, and not of the contact's own crystal and face, and the interface energy includes the heat of that reaction, as far as this thin cell and short search let it go", "the search could add or remove atoms at the chemical potentials given, as if from a reservoir, and the interface energy includes what that gained; had the two crystals been their only source, with pure elements left over, the same cells would give −3.18 J/m², or less if those elements reacted in turn"]}, "run_times": ["structure search with the learned potential PET-MAD, 2 runs (247 to 317 atoms): 1,222 to 1,266 s each on 16 vCPUs (Intel Xeon).", "r²SCAN relaxation in our DFT code (247 atoms): 900 s on 16 vCPUs (AMD EPYC).", "r²SCAN single point in our DFT code (247 atoms): 3,145 s on 16 vCPUs (AMD EPYC)."]}